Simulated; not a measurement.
{"film": "amorphous In–Ga–Zn oxide (In:Ga:Zn = 1:1:2)", "defect": "one added H", "method": "Plane-wave PAW DFT in VASP 6.6.1, with the potentials In_d, Ga_d_GW, Zn, O and H, at 450 eV, in a periodic amorphous cell of about 72 metal atoms, made self-consistent at the one k-point (¼, ¼, ¼). Each run begins with a rough one in PBEsol, which in a charged cell gives a BRMIX warning, as it starts from neutral atoms. Every run is a single point at a structure that r²SCAN relaxed in our DFT code, in a cell that a learned potential had quenched. A defect's structure is a minimum from a search about one site. It needn't be the lowest there, nor its charge the stable one. The cell has one defect for about 100 O, and a uniform background cancels any charge. Its O are matched to the perfect film's by the least movement, which also names any vacant site, and a distance from the defect is from the nearest of that site and its H. r²SCAN and LAK are meta-GGAs, and HSE06 is a screened hybrid. A shift is a core electron's binding energy, as XPS sees it, less its element's mean in the perfect cell. An initial-state shift has no hole, and is that of the depth of r²SCAN's 1s level, for the metals too. A shift with the hole comes from the cost in total energy of taking an electron from one atom's O 1s, In 3d, Ga 2p or Zn 2p shell and out of the cell, while the valence electrons relax, without spin, and the atoms and the other core electrons are held. That cost less the 1s level's depth is set against its mean over eight O, or two atoms of that metal, drawn at random from the perfect cell, and the difference is added to the initial-state shift. A defect's cell is aligned with the perfect one on the levels of the half of the atoms that lie furthest from the defect. The atoms described are any hydroxyl's O, the nearest metal to any H on metal and, where electrons are trapped, the nearby metal or pair of metals whose spheres gain most s electrons in r²SCAN. Beside an H, those must also match the metals that hold the electrons in our DFT code. If that leaves no O or no metal, the most changed one is added, which is that within 4 Å whose 1s level the defect moves most, up or down. In, Ga and Zn count as bonded to O within 2.65, 2.35 and 2.5 Å, and to H within 2.45, 2.2 and 2.25, and H to O within 1.3.", "film's_making": "The film is modelled by 8 cubic, periodic and stoichiometric cells of 162 atoms, with no surface and no hydrogen of their own. A learned potential cooled each from a melt, at 30 K/ps from 1,900 to 700 K, at no pressure. Most compositions were cooled more slowly, but those like this one then tend to crystallise. r²SCAN relaxed the cells to zero pressure, though a cube keeps a shear stress of about 1 GPa, and aged them: it put a vacancy (neutral, and +2) or a proton at each O, or a hydride beside each metal atom, relaxed, undid that and relaxed again, and kept any form that was over 0.04 eV lower with no O–O or metal–metal bond. A wider search can still find lower ones. A sputtered or ALD film isn't made so, and its structure may differ.", "known_errors": "An initial-state shift can have the wrong sign beside a defect: in our first 450 or so defects, r²SCAN's hole added 0.4 to 1.0 eV at a hydroxyl, and took 0.3 to 1.0 eV from a metal with trapped electrons, 0.2 ± 0.1 from a hydride's metal and 0.1 ± 0.2 from an O beside a vacancy. Beside a charged defect that was alone, with no free carriers, the shifts would be roughly 0.2 eV higher for each positive charge and lower for each negative one, which can be 100% of them, and that isn't added. The few drawn atoms leave the zero of the shifts with a hole unsure by about 0.04 eV, or 8% of a shift of 0.5 eV. In five defects' cells, a cutoff of 600 eV or four k-points moved r²SCAN's shifts by at most 0.01 eV, or 2% of their mean size. Between gases, such shifts were within about 5% of those of PySCF with all electrons, though each metal had only two or three gases. No larger cell was tried, and no second code has repeated a film.", "lab_check": "Against hydroxyls' measured O 1s shifts in eight crystalline hydroxides and oxyhydroxides, r²SCAN's were 14% (0.16 eV) off on average, mostly too small, which passes our bar of 25%. LAK's and HSE06's were 12% off. In amorphous InGaZnO₄, ZnGa₂O₄ and ZnAl₂O₄, seven separations of O 1s from a metal's line, less the same in that metal's own oxide, were 92% (0.23 eV) off in r²SCAN, which misses that bar, though the sources themselves scatter by 0.1 to 0.3 eV. The shifts of metal–metal bonds in GaSe and InSe had the right sign and were 33% too small, but are too few for a test. No shift at a vacancy or a hydride was checked.", "series": "XPS shifts: added H atoms in amorphous In–Ga–Zn oxide (In:Ga:Zn = 1:1:2)", "cell": {"name": "cell 6, site 116", "atoms_with_no_defect": "In18 Ga18 Zn36 O90", "side_Å": 12.8, "film's_density_g/cm³": 5.67}, "charge": "+1", "hydrogen_is": "a hydroxyl", "atoms_within_4_Å_of_the_defect_or_described_below,_by_their_numbers_in_this_cell,_xyz_in_Å": "H 162: 0.00 0.00 0.00; O 106: 0.36 -0.57 -0.73; O 155: -0.24 0.94 1.40; Zn 44: 1.60 0.32 1.52; Zn 56: -0.63 -2.40 -0.40; In 2: -1.04 -0.19 -2.36; O 92: -1.02 -2.11 1.39; In 7: 2.16 0.68 -1.58; In 13: -1.72 -0.34 2.14; O 77: 2.69 1.27 0.32; O 81: 1.62 -1.44 2.19; Zn 38: -0.38 2.81 1.28; O 154: -1.96 1.64 -1.89; O 113: 0.65 1.29 -2.85; O 123: -2.23 -1.86 -1.54; O 132: -3.29 -0.36 0.64; Ga 20: 0.26 -2.68 2.69; O 76: 0.24 -1.32 -3.62; O 146: 3.02 -1.10 -2.34", "about_this_form": ["A wider search in r²SCAN has since found a lower form at this site and charge."], "atoms": [{"line": "O 1s of atom 106", "is": "a hydroxyl's O", "neighbours_(and_how_many_O_each_metal_has)": "Zn at 2.10 Å (4 O), In at 2.18 Å (6 O), In at 2.35 Å (5 O); H at 0.996 Å", "from_the_defect_Å": 1.0, "in_the_perfect_film": "Zn at 1.98 Å (4 O), Zn at 2.07 Å (4 O), In at 2.14 Å (6 O), In at 2.24 Å (5 O)", "moved_from_there_Å": 0.22, "initial-state_shift_in_r²SCAN_eV": 0.7, "of_which_the_change_from_the_perfect_film_eV": 1.23, "shift_with_the_hole_eV": {"r²SCAN": 1.25, "LAK": 1.39, "HSE06": 1.27}}, {"line": "Zn 2p of atom 44", "is": "the most changed metal within 4 Å", "neighbours": "O at 1.87, 1.89 and 1.94 Å; nearest metal Ga at 2.94 Å", "from_the_defect_Å": 2.23, "in_the_perfect_film": "O at 1.90, 1.94, 1.95 and 2.07 Å; nearest metal In at 2.89 Å", "moved_from_there_Å": 0.66, "initial-state_shift_in_r²SCAN_eV": 0.47, "of_which_the_change_from_the_perfect_film_eV": 1.18, "shift_with_the_hole_eV": {"r²SCAN": 0.5, "LAK": 0.49, "HSE06": 0.54}}], "other_atoms_within_4_Å": {"columns": "the atom (and its neighbours), its distance from the defect in Å, its initial-state shift in r²SCAN, and the change in that from the perfect film, in eV", "rows": ["O 155 (InZn2) 1.70 0.03 0.68", "Zn 56 (4 O) 2.51 0.03 0.33", "In 2 (6 O) 2.58 -0.03 0.15", "O 92 (InGaZn) 2.73 -0.59 0.11", "In 7 (5 O) 2.76 0.16 0.40", "In 13 (5 O) 2.77 -0.24 0.28", "O 77 (InZn2) 2.99 -0.10 0.46", "O 81 (Ga2Zn) 3.08 0.02 0.31", "Zn 38 (4 O) 3.11 0.01 0.23", "O 154 (In2Zn2) 3.18 -0.12 0.04", "O 113 (In2Zn2) 3.20 -0.20 0.11", "O 123 (InGaZn2) 3.29 0.26 0.19", "O 132 (InGa2) 3.37 0.05 0.10", "Ga 20 (6 O) 3.80 -0.15 0.09", "O 76 (InZn3) 3.86 -0.24 0.13", "O 146 (In2Zn2) 3.97 0.31 0.12"]}, "initial-state_shifts_in_r²SCAN_of_the_cell's_89_O_other_than_a_hydroxyl's": {"mean_change_from_the_perfect_film_of_the_10_within_4_Å_eV": 0.22, "greatest_eV": {"here": 1.35, "at_the_same_sites_in_the_perfect_film": 1.36}, "number_over_+0.8_eV": {"here": 3, "at_the_same_sites_in_the_perfect_film": 3}}, "rough_addition_to_the_shifts_beside_the_defect_if_it_were_alone,_with_no_background_or_free_carriers,_as_a_point_charge_in_the_film's_calculated_static_permittivity_eV": 0.23, "mean_seconds_for_one_hole_on_16_vCPUs,_with_the_last_two_starting_from_r²SCAN's_orbitals": {"the start in PBEsol": 252, "r²SCAN": 361, "LAK": 343, "HSE06": 2431}, "run_times": ["r²SCAN ground state, with core levels and field gradients, in VASP, 2 runs (162 to 163 atoms): 575 to 657 s each on 16 vCPUs (AMD EPYC).", "single points with a core hole in r²SCAN, then LAK, then HSE06, in VASP, 2 runs (163 atoms): 3,323 to 3,453 s each on 16 vCPUs (Intel Xeon).", "LAK ground state, with core levels and field gradients, in VASP (163 atoms): 863 s on 16 vCPUs (AMD EPYC).", "HSE06 ground state, with core levels and field gradients, in VASP (163 atoms): 3,194 s on 16 vCPUs (Intel Xeon)."]}